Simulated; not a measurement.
{"formula": "GdPt", "space_group": "Pnma", "property": "a structure, formation energy and energy above competing phases from up to four learned potentials", "method": {"name": "a look by learned potentials, starting from the crystal as relaxed in r²SCAN", "program": "UPET 0.3.1; MACE 0.3.16; ASE 3.30", "run_in": "the learned potential PET-OMATPES", "as_run": ["Learned potentials relaxed the crystal again, with its symmetry kept, so the structure and all values here come from their relaxations and not from DFT's. They give no moments and no gap. This is PET-OMATPES's structure."], "in_general": "Up to four learned potentials, and not DFT, relax the crystal, its elements and its likeliest competing phases: PET-MAD 1.6 and PET-OMATPES, which learned r²SCAN, and PET-OMat and MACE-MPA-0, which learned PBE. The first that suits it gives the values. None has dispersion or tells magnetic orders apart. For nine in ten dense, nonmagnetic crystals, volume was within 1% of r²SCAN's, and energy above competing phases within 25 meV per atom. ASE relaxes each structure, and our own scripts compare their energies. A gas is taken as a solid, with a fixed correction to r²SCAN's gas in the potentials that learned that functional."}, "notes": ["potential | learned from | space group | volume (Å³ per atom) | formation energy (eV per atom) | height above the lowest mixture (meV per atom) | height above the formula's lowest other listed structure (meV per atom)", "PET-MAD is left out, since it didn't learn Gd soundly.", "Fixed settings of the potentials' relaxations of a crystal and its competing phases, unless a run says otherwise: BFGS moves the atoms and the cell together, in steps of up to 0.15 Å, until the forces are under 0.003 eV/Å or ten energies in a row lie within 0.04 meV per atom. It stops after 300 steps, or fewer in a cell of over 20 atoms, and has then settled only if its energy moved by under 2 meV per atom in the last fifth of those steps."], "values": {"volume_in_a_learned_potential_at_its_own_relaxed_structure_in_Å³_per_atom": 22.55, "formation_energy_in_a_learned_potential_at_its_own_relaxed_structures_in_eV_per_atom": -1.314, "energy_above_competing_phases_in_a_learned_potential_at_its_own_relaxed_structures_in_meV_per_atom": -90}, "structure": {"cell": {"a": 7.174, "b": 4.492, "c": 5.612}, "sites": [["Gd", "4c", 0.1824, 0.25, 0.1408], ["Pt", "4c", 0.0442, 0.25, 0.6548]], "relaxed_in": "r²SCAN", "starting_structure": "a measured one from the Crystallography Open Database"}, "notes_on_the_results": {"notes": ["Learned potentials relaxed the crystal again, with its symmetry kept, so the structure and all values here come from their relaxations and not from DFT's. They give no moments and no gap. This is PET-OMATPES's structure.", "Relaxed GdPt: space group Pnma, 8 atoms in the primitive cell, 22.55 Å³ per atom, 12.97 g/cm³", "{\"group\": \"Pnma\", \"cell\": {\"a\": 7.131, \"b\": 4.5, \"c\": 5.623}, \"sites\": [[\"Gd\", \"4c\", 0.1822, 0.25, 0.1425], [\"Pt\", \"4c\", 0.0438, 0.25, 0.6557]]}", "Neighbours: Gd has 7 Pt at 2.91 to 3.08 Å and 8 Gd (4 at 3.73, 2 at 3.76 and 2 at 3.79 Å). Pt has 7 Gd at 2.91 to 3.08 Å and 2 Pt at 2.92 Å.", "PET-OMATPES | r²SCAN | Pnma | 22.55 | −1.314 | −90 | 2", "PET-OMat | PBE | Pnma | 23.07 | −1.216 | −72 | 3", "MACE-MPA-0 | PBE | Pnma | 22.94 | −1.238 | −86 | −4", "Each potential's energies are on its own scale. It relaxed the elements too, and the listed phases that were likeliest to compete: 2 compounds of other formulas and one other structure of this formula. In PET-OMATPES the energy above these competing phases is −90 meV per atom, which is the height above the mixture. The crystal lies within 5 meV per atom of the lowest other listed structure in that potential, which counts as a tie.", "In each potential, the lowest mixture is 56% Gd₅Pt₄ (structure by analogy, space group Pnma) and 44% Gd₃Pt₄ (structure by analogy, space group R-3), by atoms. In each potential, the formula's lowest other listed structure is GdPt (structure by analogy, space group Cmcm).", "Relaxing the crystal took 13 steps in PET-OMATPES (from PET-OMat's result), 12 steps in PET-OMat and 18 steps in MACE-MPA-0."]}, "run_times": {"this_calculation": ["The learned potentials MACE-MPA-0, PET-OMat and PET-OMATPES, relaxation in each, 7 runs: from 19 s (2 atoms) to 36 s (36 atoms) on 4 vCPUs (AMD EPYC), summing to 2.9 min.", "The learned potentials MACE-MPA-0, PET-MAD, PET-OMat and PET-OMATPES, relaxation in each (1 atom): 28 s on 4 vCPUs (AMD EPYC).", "Together these used 13 vCPU-minutes."]}}